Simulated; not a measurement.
{"formula": "KLiNpTe3", "space_group": "P2_1/m", "property": "altermagnetism and spin splitting", "method": {"name": "r²SCAN+rVV10", "program": "dft", "known_error": "Its classing of a given order agreed with a second analysis for all 137 antiferromagnets in our tests, so it is as sure as the calculated order and structure."}, "notes": ["These values belong to the calculated collinear order, which may well not be the real one, and another order would have others.", "The values leave out spin–orbit coupling.", "The remaining notes are on the crystal's structure and ground state.", "A partly filled 5f shell has several states in r²SCAN, and a calculation can end in one that is up to 0.1 eV per atom above the lowest, with another gap and another ranking of the magnetic orders.", "The moments on neptunium are the spins alone, without the orbital moment, which opposes the spin and is usually as large or larger. The real moments on neptunium, and their order, may be quite different, or they may vanish.", "With moments on an open 5f shell, the gap in r²SCAN+rVV10 was typically one to two thirds of HSE06's in our tests, both without spin–orbit coupling, which may narrow them.", "r²SCAN+rVV10 can choose the wrong magnetic order, or give one to a crystal that really has none."], "caution": "The crystal's structure or ground state is in some doubt; see the notes after the results.", "values": {"is_altermagnet": false, "largest_spin_moment_within_a_sphere_μB": 3.26}, "structure": {"cell": {"a": 9.401, "b": 4.513, "c": 10.013, "beta": 105.47}, "sites": [["K", "2e", 0.2023, 0.25, 0.2528], ["Li", "2e", 0.0808, 0.25, 0.5912], ["Np", "2e", 0.6801, 0.25, 0.156], ["Te", "2e", 0.1109, 0.25, 0.8729], ["Te", "2e", 0.5443, 0.25, 0.8376], ["Te", "2e", 0.7773, 0.25, 0.4642]], "relaxed_in": "r²SCAN+rVV10", "starting_structure": "a calculated one from the Alexandria database"}, "ground_state": {"method": "r²SCAN+rVV10", "program": "dft", "energy_above_hull_meV_per_atom": 45, "magnetic_order": "antiferromagnetic"}, "notes_on_the_results": {"notes": ["In the calculated order, spins are opposed in all of the Np–Np pairs at 4.51 Å and in half at 4.55 Å. The real crystal's pattern can be another.", "It isn't an altermagnet, since a translation takes one spin's atoms to the other's, which makes the two spins' bands the same at every k-point. None of the orders that were searched is one.", "The remaining notes are on the crystal's structure and ground state.", "The ground state's band edges weren't searched for again with spin–orbit coupling, so its gap with that may be too wide."]}}